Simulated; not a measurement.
{"formula": "NaPaS3", "space_group": "R-3", "property": "electric field gradients and quadrupole couplings", "method": {"name": "r²SCAN+rVV10", "program": "dft", "known_error": "In our tests on 74 crystals, 83 quadrupole couplings of various elements lay typically 10% from the measured ones, and within 25% four times in five, though small ones can be far off."}, "notes": ["The gradients are for atoms at rest. Vzz is the tensor's principal value of largest size. A coupling is the size of eQVzz/h, for the isotope's tabulated quadrupole moment Q (Stone, IAEA, INDC(NDS)-0833, 2021). The gradients are calculated with harder PAW data than usual, which can change the gradients at elements other than Pa by about a tenth.", "Spin–orbit coupling is left out, which can move the gradients at and beside Pa. In our tests it moved some heavy elements' by next to nothing, and Bi's in Bi₂Se₃ by over half.", "The remaining notes are on the crystal's structure and ground state.", "Few compounds of Pa have been made, so a missing competing phase is likelier than usual.", "The gap in r²SCAN+rVV10 is typically 20 to 30% too narrow, by our tests.", "With spin–orbit coupling a gap in r²SCAN+rVV10 is usually too narrow, so it needn't be nearer the real one than the gap without."], "values": {"sites": {"Na": {"Vzz_1e21_V_per_m2": 0.27, "asymmetry": 0.0, "isotope": "23Na", "quadrupole_coupling_size_MHz": 0.669, "highest_NQR_line_MHz": 0.334}, "Pa": {"Vzz_1e21_V_per_m2": 5.1, "asymmetry": 0.0, "Vzz_axis": "along c"}, "S": {"Vzz_1e21_V_per_m2": 0.72, "asymmetry": 0.48, "isotope": "33S", "quadrupole_coupling_size_MHz": 1.21, "highest_NQR_line_MHz": 0.631}}}, "structure": {"cell": {"a": 6.966, "c": 18.548}, "sites": [["Na", "6c", 0, 0, 0.1364], ["Pa", "6c", 0, 0, 0.3395], ["S", "18f", 0.0126, 0.3829, 0.9205]], "relaxed_in": "r²SCAN+rVV10", "starting_structure": "a guess, made by putting other elements into another crystal's structure, and relaxing or resizing it with learned potentials"}, "ground_state": {"method": "r²SCAN+rVV10", "program": "dft", "energy_above_hull_meV_per_atom": 18, "magnetic_order": "none"}, "run_times": {"this_property": ["r²SCAN+rVV10 single point with electric field gradients (10 atoms, 162 k-points, 800 eV cutoff): 2.9 min on 4 vCPUs (Intel Xeon)."]}}